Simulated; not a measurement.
{"reaction": "RuBr3 → RuBr2 + Br", "what": "Loss of Br from ruthenium tribromide as a radical, in the gas", "about": "Each species is calculated as one uncharged molecule in vacuum, in its lowest form found, whatever its form in a real solid, liquid or vapour. Molecules are chosen to fill series, and some have never been made.", "series": ["Loss of Br from MBr3 as a radical, in the gas", "Loss of X from RuX3 as a radical, in the gas", "Loss of Br from RuBrₙ as a radical, in the gas"], "method": {"program": "The DFT code, in Gaussian basis sets, with all electrons and scalar relativity (X2C).", "structures": "Shapes, conformers and spins were searched with the learned potential OrbMol-v2. The lowest few of each spin were then relaxed in PBE0-D3(BJ), which also gave the harmonic vibrations. That used x2c-TZVPPall on C and H, and the energies' basis on other atoms.", "energies": "Single points on those structures, each with a search for lower electronic states, in x2c-TZVPPall (quadruple zeta from K on) with added diffuse functions, and with no counterpoise correction. Open shells are unrestricted, and so is a singlet where that lowers it. Each species has the spin that is lowest in ωB97M-V, which is the main method. ωB97M(2) is a double hybrid. Its second-order term can fail badly for a partly filled d shell, above all in the first row.", "CCSD(T)": "On restricted Hartree–Fock orbitals, in x2c-TZVPPall, plus MP2's change on going to x2c-QZVPPall with added diffuse functions. Hf to Hg instead have cc-pwCVTZ-PP and cc-pwCVQZ-PP, with core potentials. The valence is correlated, with any shells just under it, and the rest is frozen. It isn't extrapolated to a complete basis. Where CCSD(T)'s reference wasn't Hartree–Fock's lowest determinant, both runs of MP2 kept that reference, by maximum overlap. ", "thermal_terms": "An ideal gas at 1 bar, of rigid rotors with PBE0-D3(BJ)'s unscaled harmonic vibrations. The entropy of modes under about 100 cm⁻¹ is damped by Grimme's formula. Only one conformer counts, so entropies and free energies of floppy molecules are rough. All the methods share these terms, and the spin–orbit shift.", "charges_and_bond_orders": "Intrinsic charges and spin populations come from the DFT code's own form of intrinsic atomic orbitals, and bond orders are Wiberg–Mayer indices in similar orbitals.", "spin_orbit_coupling": "Its shift is that of self-consistent two-component PBE0, in a triple-zeta basis with spin–orbit core potentials on heavy atoms. A light degenerate radical has its first-order lowering instead, and a free F, Cl or Br atom has its hydride's shift plus that lowering (an atom's from the DFT code's built-in PBE atom)."}, "check_against_measurements": "This reaction counts as unchecked, as the check had too few cases like it. On 30 measured transition metals' bond enthalpies (nearly all to F, Cl or methyl, and none of them to Zr or Hf), ωB97M-V is off by a mean of 18 kJ/mol (4.8%), and passes the marks that were set beforehand.", "check_of_the_search": "Of 139 random reactions that were searched again, with 2.5 times the effort and other random starts, 0 of 263 species and 2 of 32 saddles came out over 4 kJ/mol lower. The largest fall in a barrier was 41 kJ/mol (13%). The reaction enthalpies moved by a mean of 0.1 kJ/mol (0.04%). That leaves out 1 whose repeat hadn't ended.", "doubts": ["Some of these results are doubtful; see the notes after them."], "products_less_reactants": {"enthalpy_at_298_K_kJ_per_mol": {"ωB97M-V": 175.1, "PBE0-D3(BJ)": 201.0, "r²SCAN-D4": 234.4, "ωB97M(2)": 202.5, "CCSD(T)": 193.1}, "agreement": "The 5 values agree on its sign. They span 59 kJ/mol, or 34% of ωB97M-V's.", "its_parts_kJ_per_mol": {"ωB97M-V electronic energy": 189.6, "spin–orbit shift": -14.6, "PBE0-D3(BJ) zero-point energy": -2.5, "heating to 298 K": 2.6}, "PBE0-D3(BJ)_entropy_at_298_K_J_per_mol_K": 105, "ωB97M-V_Gibbs_energy_at_1_bar_kJ_per_mol": {"298 K": 144, "500 K": 121, "700 K": 99}, "D3(BJ)_dispersion's_part_of_PBE0's_value_kJ_per_mol": 9.0}, "the_broken_bond_in_PBE0-D3(BJ)": {"ligand": "Br", "distances_Å": {"Ru–Br": 2.34}, "bond_order": 0.89, "relaxed_force_constant_N_per_m": 218, "ligand's_intrinsic_charge_e": -0.32, "ligand's_Bader_charge_e": -0.36, "electronic_energy_to_part_the_unrelaxed_fragments_kJ_per_mol": 281, "their_relaxation_afterwards_kJ_per_mol": {"the rest": -66, "the ligand": 0}}, "ceilings_on_the_rate": {"method": "A rough ceiling, as no path was searched: the equilibrium constant, times the rate at which the two products would rejoin if every collision of hard spheres 5 Å across did so, and at most kT/h. A barrier to rejoining, a change of spin or the need to line up makes the real rate lower, perhaps by powers of ten. It's the forward rate alone, in the high-pressure limit, so a small molecule at a reactor's pressure can be far slower, and a surface far faster. The rates aren't checked against measurements, and an error of 10 kJ/mol changes one 8-fold at 300 °C. The methods share their entropies, whose error can be tenfold too, and isn't in the spread.", "200 °C": {"log10_of_the_rate_per_s": {"ωB97M-V": -4.1, "PBE0-D3(BJ)": -6.9, "r²SCAN-D4": -10.6, "ωB97M(2)": -7.1, "CCSD(T)": -6.0}, "spread_across_methods_in_powers_of_ten": 6.5, "in_ωB97M-V": {"set_by": "the products' parting", "ΔH_kJ_per_mol": 176, "log10_of_the_prefactor_of_exp(−ΔH/RT)_per_s": 15.4}}, "300 °C": {"log10_of_the_rate_per_s": {"ωB97M-V": -0.7, "PBE0-D3(BJ)": -3.0, "r²SCAN-D4": -6.1, "ωB97M(2)": -3.2, "CCSD(T)": -2.3}, "spread_across_methods_in_powers_of_ten": 5.4, "in_ωB97M-V": {"set_by": "the products' parting", "ΔH_kJ_per_mol": 177, "log10_of_the_prefactor_of_exp(−ΔH/RT)_per_s": 15.5}}, "400 °C": {"log10_of_the_rate_per_s": {"ωB97M-V": 1.7, "PBE0-D3(BJ)": -0.3, "r²SCAN-D4": -2.9, "ωB97M(2)": -0.4, "CCSD(T)": 0.3}, "spread_across_methods_in_powers_of_ten": 4.6, "in_ωB97M-V": {"set_by": "the products' parting", "ΔH_kJ_per_mol": 178, "log10_of_the_prefactor_of_exp(−ΔH/RT)_per_s": 15.5}}}, "species": [{"species": "RuBr3", "name": "ruthenium tribromide", "formula": "Br3Ru", "spin": "quartet", "⟨S²⟩_in_ωB97M-V": 3.775, "spins_tried": ["doublet", "quartet", "sextet"], "electronic_energies_of_other_low_spins_over_this_one_kJ_per_mol": {"sextet": {"ωB97M-V": 31.3, "PBE0-D3(BJ)": 20.9, "r²SCAN-D4": 22.3, "ωB97M(2)": 35.6}, "doublet": {"ωB97M-V": 42.1, "PBE0-D3(BJ)": 44.6, "r²SCAN-D4": 48.5, "ωB97M(2)": 38.1}}, "starts_relaxed": {"by the learned potential": 54, "by DFT, until clearly higher": 15}, "in_PBE0-D3(BJ)": {"bonds_to_the_centre": [{"ligand": "Br", "count": 2, "distances_Å": {"Ru–Br": 2.34}, "bond_order": 0.89, "relaxed_force_constant_N_per_m": 218, "ligand's_intrinsic_charge_e": -0.32}, {"ligand": "Br", "count": 1, "distances_Å": {"Ru–Br": 2.303}, "bond_order": 1.08, "relaxed_force_constant_N_per_m": 232, "ligand's_intrinsic_charge_e": -0.17}], "angles_degrees": {"Br–Ru–Br": [105, 149]}, "centre's_charge_e": {"intrinsic": 0.81, "Bader": 0.96}, "centre's_intrinsic_spin_population": 2.42, "dipole_moment_D": 0.24, "highest_filled_level_eV": -7.73, "orbital_gap_eV": 3.09, "zero_point_energy_kJ_per_mol": 6.3, "entropy_at_298_K_J_per_mol_K": 381, "strongest_harmonic_infrared_bands_[cm⁻¹,km/mol]": [[305, 27], [330, 82]], "atoms_Å": "Ru 0.000 0.000 0.000; Br 1.275 -0.819 -1.783; Br 0.034 2.292 -0.231; Br -1.293 -0.408 1.907"}}, {"species": "RuBr2", "name": "ruthenium dibromide", "formula": "Br2Ru", "spin": "quintet", "⟨S²⟩_in_ωB97M-V": 6.01, "spins_tried": ["singlet", "triplet", "quintet"], "electronic_energies_of_other_low_spins_over_this_one_kJ_per_mol": {"broken-symmetry triplet (a mixture of spins, with ⟨S²⟩ = 2.96 in ωB97M-V)": {"ωB97M-V": 78.5, "PBE0-D3(BJ)": 77.8, "r²SCAN-D4": 71.8, "ωB97M(2)": 83.6}}, "starts_relaxed": {"by the learned potential": 26, "by DFT, until clearly higher": 10}, "in_PBE0-D3(BJ)": {"bonds_to_the_centre": [{"ligand": "Br", "count": 2, "distances_Å": {"Ru–Br": 2.371}, "bond_order": 0.84, "relaxed_force_constant_N_per_m": 208, "ligand's_intrinsic_charge_e": -0.43}], "angles_degrees": {"Br–Ru–Br": [180]}, "centre's_charge_e": {"intrinsic": 0.87, "Bader": 0.93}, "centre's_intrinsic_spin_population": 3.52, "dipole_moment_D": 0.0, "highest_filled_level_eV": -7.87, "orbital_gap_eV": 3.74, "zero_point_energy_kJ_per_mol": 3.8, "entropy_at_298_K_J_per_mol_K": 312, "strongest_harmonic_infrared_bands_[cm⁻¹,km/mol]": [[326, 103]], "atoms_Å": "Ru 0.000 0.000 0.000; Br 2.197 -0.175 0.873; Br -2.197 0.175 -0.873"}}, {"species": "Br", "name": "bromine atom", "formula": "Br", "smiles": "[Br]", "spin": "doublet", "⟨S²⟩_in_ωB97M-V": 0.752}], "notes_on_the_results": {"doubts": ["RuBr2 has a degenerate ground state, whose spin–orbit lowering (about 12 kJ/mol to first order) is treated only roughly, and may be missed in part or wholly. Every method shares that error.", "The DFT code warned of RuBr3 in CCSD(T) (reference not lowest), so that method's value is less sure."]}, "run_times": ["search over shapes, conformers and spins, with the learned potential OrbMol-v2, 2 runs (3 to 4 atoms): 11 to 30 s each on 4 vCPUs (AMD EPYC).", "PBE0-D3(BJ) relaxations and vibrations, in the DFT code, 3 runs (1 to 4 atoms): 7 to 9,921 s each on 4 vCPUs (AMD EPYC, Intel Xeon).", "single points in four functionals, with PBE0's charges and bond orders, in the DFT code, 6 runs (1 to 4 atoms): 12 to 632 s each on 4 vCPUs (AMD EPYC, Intel Xeon).", "PBE0 single points without and with spin–orbit coupling, in the DFT code, 3 runs (2 to 4 atoms): 3 to 125 s each on 4 vCPUs (AMD EPYC).", "CCSD(T) in a triple-zeta basis, and MP2 in a quadruple-zeta one, in the DFT code, 2 runs (4 atoms): 788 to 934 s each on 16 vCPUs (AMD EPYC, Intel Xeon).", "CCSD(T) in a triple-zeta basis, and MP2 in a quadruple-zeta one, in the DFT code (3 atoms): 99 s on 8 vCPUs (AMD EPYC).", "CCSD(T) in a triple-zeta basis, and MP2 in a quadruple-zeta one, in the DFT code (1 atoms): 4 s on 4 vCPUs (AMD EPYC).", "PBE0-D3(BJ) single points of the two unrelaxed fragments, in the DFT code (3 atoms): 26 s on 4 vCPUs (AMD EPYC)."]}